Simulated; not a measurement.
{"material": "amorphous Zr₀.₈Y₀.₂O₁.₆₃N₀.₁₈ on GaN", "family": "amorphous insulators on GaN and silicon carbide", "design": {"channel": "GaN", "host": "Zr", "guest": "Y", "share": 0.2, "nitrogen": 0.1}, "what": "one cell of amorphous Zr₀.₈Y₀.₂O₁.₆₃N₀.₁₈", "formula": "Y7Zr28N7O56", "method": "Quenched from the melt with the learned potential PET-MAD, which also gave the vibrations, and relaxed with its cell in r²SCAN (our DFT code). The gap with vibrations is from one snapshot, so its difference from the gap at rest is noisy. A gap is at Γ. It passes over one filled level for every 20 anions, and up to as many empty ones that are spread over fewer than ten atoms. The optical permittivity is from r²SCAN in VASP.", "check_against_measurements": {"summary": "Barriers for holes were compared with 18 photoemission values from three groups, mostly of simple oxides on GaN. A change of insulator within one group's values was 0.63 eV off, against 1.03 eV for predicting no change, but among the metal oxides alone it was hardly better than predicting no change. Barriers for electrons failed the same check (1.6 eV off, no better than no change), and oxynitrides, the interface's own dipole and the other properties are unchecked.", "properties": {"barrier for holes": {"bar": "missed, with an error in a change of 0.63 eV, where 0.5 was allowed and predicting no change gives 1.03", "least_change_taken_as_resolved": "0.65 eV"}}, "failed": {"barrier for electrons": "an error in a change of 1.63 eV, against a bar of 0.50 and 1.60 for predicting no change"}}, "known_limit": "Against 12 measured cases on GaN and SiC, ten of this method's conduction edges were within about 0.8 eV, as often high as low. MgO's was about 3 eV too low, and that of an oxide of Al and Ti 1.5 eV too high. So a change in the barrier for electrons between insulators was no better than predicting none.", "caveats": ["By our own rule, a cell is partly crystallised if its cations' strongest Bragg peak is over half a perfect crystal's. Glassy ones have 0.15 to 0.4 of it, and some lie between.", "The hybrid's gaps of these glasses can miss those of real films by about 2 eV either way. Silica's is 9.9 eV against a measured 8.9 (Afanas'ev and Stesmans, 2000), and MgO's barriers on GaN are 2.3 eV for holes and 0.1 for electrons, against a measured 1.2 and 2.8 (Supardan and colleagues, 2019)."], "quench_ps": 13.8, "partly_crystallised": false, "density_g_cm3": 5.304, "optical_permittivity_zz": 4.796, "gap_ev": {"r2scan": 3.565, "hse06": 4.458, "dielectric_dependent_pbe0": 4.869, "dielectric_dependent_pbe0_with_vibrations": 4.726}, "cations": {"Y": {"anions_around": 6.571, "median_bond_angstrom": 2.32}, "Zr": {"anions_around": 6.321, "median_bond_angstrom": 2.136}}, "largest_force_left_ev_angstrom": 0.044, "structure_from_learned_potential": {"lattice_angstrom": [[10.94, 0.0, 0.0], [0.0, 10.94, 0.0], [0.0, 0.0, 10.94]], "sites_fractional": [["Y", 0.1109, 0.7848, 0.3457], ["O", 0.7011, 0.4405, 0.7423], ["N", 0.1485, 0.0751, 0.9194], ["O", 0.0366, 0.4335, 0.5618], ["Zr", 0.6008, 0.4643, 0.5742], ["Zr", 0.2474, 0.4117, 0.3096], ["Zr", 0.9646, 0.5332, 0.4092], ["Zr", 0.0995, 0.9286, 0.0366], ["O", 0.0692, 0.7738, 0.1532], ["O", 0.2826, 0.405, 0.4896], ["O", 0.597, 0.8528, 0.5], ["Zr", 0.9692, 0.0141, 0.5458], ["O", 0.4377, 0.5208, 0.6882], ["O", 0.9791, 0.1852, 0.4651], ["O", 0.7942, 0.4298, 0.9969], ["Zr", 0.5035, 0.7738, 0.6448], ["Zr", 0.017, 0.1833, 0.8304], ["O", 0.1164, 0.3082, 0.184], ["Y", 0.7968, 0.0763, 0.1002], ["Zr", 0.7641, 0.7456, 0.4732], ["O", 0.0917, 0.9878, 0.4002], ["O", 0.1249, 0.141, 0.6681], ["O", 0.5435, 0.952, 0.7424], ["O", 0.3204, 0.3631, 0.9543], ["Zr", 0.641, 0.7715, 0.1531], ["Y", 0.2508, 0.5629, 0.6022], ["O", 0.5587, 0.7176, 0.8143], ["O", 0.6705, 0.0818, 0.5749], ["Zr", 0.7315, 0.3034, 0.8748], ["Y", 0.6902, 0.5898, 0.8982], ["Y", 0.6511, 0.016, 0.3854], ["O", 0.8388, 0.9252, 0.4485], ["O", 0.6976, 0.9376, 0.2044], ["O", 0.8742, 0.201, 0.9594], ["Zr", 0.441, 0.4709, 0.0694], ["Zr", 0.5062, 0.1185, 0.6421], ["O", 0.5409, 0.4715, 0.4033], ["Zr", 0.4122, 0.3615, 0.7812], ["O", 0.6384, 0.1645, 0.7918], ["N", 0.0888, 0.318, 0.9438], ["Zr", 0.8749, 0.4774, 0.6647], ["O", 0.2306, 0.3919, 0.7308], ["O", 0.7228, 0.9807, 0.9221], ["O", 0.866, 0.6121, 0.7974], ["O", 0.9168, 0.703, 0.3308], ["Zr", 0.9363, 0.6499, 0.1403], ["Zr", 0.1411, 0.2816, 0.5498], ["O", 0.2758, 0.8583, 0.0185], ["O", 0.5477, 0.4076, 0.9092], ["N", 0.2057, 0.2156, 0.3864], ["O", 0.9267, 0.6522, 0.5597], ["O", 0.0809, 0.8827, 0.6343], ["Zr", 0.5384, 0.0556, 0.9226], ["O", 0.6293, 0.181, 0.0331], ["Zr", 0.4793, 0.6467, 0.354], ["Zr", 0.4084, 0.7466, 0.9265], ["O", 0.4668, 0.7824, 0.2234], ["N", 0.4507, 0.0626, 0.2998], ["O", 0.8168, 0.8328, 0.6777], ["O", 0.638, 0.6476, 0.5876], ["N", 0.141, 0.567, 0.3639], ["O", 0.5775, 0.3917, 0.1615], ["O", 0.3716, 0.5427, 0.2361], ["O", 0.4072, 0.1061, 0.0514], ["O", 0.9787, 0.015, 0.1516], ["Zr", 0.5136, 0.2096, 0.1856], ["O", 0.8989, 0.4826, 0.2323], ["Zr", 0.2282, 0.2129, 0.0423], ["Y", 0.7181, 0.3959, 0.3022], ["O", 0.9008, 0.0706, 0.7169], ["Zr", 0.3781, 0.938, 0.1621], ["N", 0.6667, 0.6797, 0.3144], ["Zr", 0.0459, 0.1479, 0.2838], ["O", 0.2064, 0.066, 0.1735], ["O", 0.89, 0.2361, 0.2075], ["O", 0.3554, 0.3127, 0.1759], ["Zr", 0.9524, 0.3575, 0.0741], ["O", 0.5018, 0.3002, 0.623], ["O", 0.3528, 0.0294, 0.5731], ["Zr", 0.7402, 0.9848, 0.7399], ["O", 0.3112, 0.5913, 0.9584], ["O", 0.5105, 0.8885, 0.0168], ["O", 0.5392, 0.6343, 0.0392], ["N", 0.7835, 0.4522, 0.4963], ["O", 0.0374, 0.5362, 0.0321], ["O", 0.3414, 0.8034, 0.7584], ["O", 0.0195, 0.8411, 0.8944], ["Y", 0.2342, 0.9816, 0.7436], ["O", 0.6622, 0.2007, 0.2981], ["O", 0.7882, 0.7027, 0.0511], ["Zr", 0.9795, 0.7501, 0.7421], ["O", 0.4012, 0.1483, 0.8018], ["O", 0.2793, 0.8775, 0.3121], ["Zr", 0.2902, 0.0457, 0.398], ["O", 0.8997, 0.3225, 0.7609], ["O", 0.3865, 0.6944, 0.5116], ["Zr", 0.1642, 0.4894, 0.8958], ["O", 0.1162, 0.6106, 0.7572]]}, "structure_after_r2scan": {"lattice_angstrom": [[11.066, -0.046, -0.193], [-0.046, 10.892, -0.175], [-0.193, -0.175, 10.84]], "sites_fractional": [["Y", 0.1268, 0.7823, 0.3496], ["O", 0.7002, 0.4401, 0.7407], ["N", 0.1482, 0.073, 0.919], ["O", 0.0328, 0.4309, 0.5614], ["Zr", 0.5972, 0.4573, 0.5699], ["Zr", 0.2528, 0.4135, 0.3164], ["Zr", 0.9695, 0.5381, 0.4118], ["Zr", 0.1026, 0.9281, 0.0403], ["O", 0.072, 0.7765, 0.1564], ["O", 0.2837, 0.4093, 0.4987], ["O", 0.5928, 0.8475, 0.4913], ["Zr", 0.9777, 0.0166, 0.5441], ["O", 0.436, 0.5205, 0.6883], ["O", 0.9811, 0.1847, 0.4616], ["O", 0.7955, 0.4313, 0.9991], ["Zr", 0.5017, 0.7746, 0.642], ["Zr", 0.0138, 0.1777, 0.8316], ["O", 0.1187, 0.3107, 0.1852], ["Y", 0.7967, 0.0767, 0.0988], ["Zr", 0.766, 0.7451, 0.4766], ["O", 0.0964, 0.9867, 0.3994], ["O", 0.1198, 0.1395, 0.6677], ["O", 0.5402, 0.9499, 0.7363], ["O", 0.3211, 0.362, 0.9562], ["Zr", 0.6445, 0.7693, 0.1541], ["Y", 0.2514, 0.5721, 0.6076], ["O", 0.5577, 0.7159, 0.8108], ["O", 0.6633, 0.0805, 0.5751], ["Zr", 0.7319, 0.3036, 0.872], ["Y", 0.6889, 0.5899, 0.8966], ["Y", 0.6508, 0.0161, 0.3835], ["O", 0.836, 0.9252, 0.4594], ["O", 0.7044, 0.9376, 0.2037], ["O", 0.8741, 0.2018, 0.9593], ["Zr", 0.4397, 0.4749, 0.0742], ["Zr", 0.5015, 0.1168, 0.6396], ["O", 0.5372, 0.4664, 0.3972], ["Zr", 0.4108, 0.3648, 0.7813], ["O", 0.635, 0.1628, 0.7912], ["N", 0.0892, 0.317, 0.9436], ["Zr", 0.8727, 0.4709, 0.6647], ["O", 0.2273, 0.3927, 0.7311], ["O", 0.7202, 0.9818, 0.9172], ["O", 0.8648, 0.6085, 0.8003], ["O", 0.9293, 0.7083, 0.3367], ["Zr", 0.9385, 0.6526, 0.142], ["Zr", 0.1431, 0.2867, 0.5568], ["O", 0.2772, 0.8553, 0.0156], ["O", 0.5475, 0.4102, 0.9074], ["N", 0.2054, 0.222, 0.3895], ["O", 0.9204, 0.6486, 0.5645], ["O", 0.0774, 0.8781, 0.6367], ["Zr", 0.5382, 0.0548, 0.9201], ["O", 0.6293, 0.1799, 0.0345], ["Zr", 0.4929, 0.6523, 0.3633], ["Zr", 0.4092, 0.7443, 0.921], ["O", 0.478, 0.788, 0.2315], ["N", 0.4543, 0.068, 0.3037], ["O", 0.8016, 0.8206, 0.6822], ["O", 0.622, 0.6434, 0.5693], ["N", 0.1435, 0.5671, 0.3731], ["O", 0.577, 0.3929, 0.1593], ["O", 0.3728, 0.5507, 0.2389], ["O", 0.4082, 0.1036, 0.0509], ["O", 0.9799, 0.0182, 0.1483], ["Zr", 0.5148, 0.2122, 0.1855], ["O", 0.9029, 0.4858, 0.2334], ["Zr", 0.2297, 0.2148, 0.044], ["Y", 0.7231, 0.3982, 0.298], ["O", 0.8992, 0.0618, 0.7137], ["Zr", 0.385, 0.9365, 0.1604], ["N", 0.6769, 0.674, 0.3127], ["Zr", 0.0468, 0.1515, 0.2828], ["O", 0.209, 0.0694, 0.1747], ["O", 0.8927, 0.2405, 0.208], ["O", 0.3572, 0.3143, 0.1814], ["Zr", 0.9549, 0.3583, 0.0748], ["O", 0.4967, 0.2983, 0.6229], ["O", 0.345, 0.03, 0.5692], ["Zr", 0.7372, 0.9829, 0.7333], ["O", 0.3129, 0.59, 0.9531], ["O", 0.5119, 0.8872, 0.0151], ["O", 0.5395, 0.6358, 0.038], ["N", 0.7771, 0.4482, 0.4969], ["O", 0.0381, 0.5371, 0.0345], ["O", 0.3394, 0.7991, 0.7525], ["O", 0.0089, 0.8414, 0.9013], ["Y", 0.2354, 0.9824, 0.7417], ["O", 0.6662, 0.2009, 0.2962], ["O", 0.7891, 0.7034, 0.0533], ["Zr", 0.9727, 0.7477, 0.7445], ["O", 0.401, 0.1456, 0.7999], ["O", 0.2839, 0.8813, 0.3031], ["Zr", 0.2905, 0.0525, 0.39], ["O", 0.893, 0.3158, 0.7591], ["O", 0.3788, 0.6984, 0.5078], ["Zr", 0.1613, 0.4891, 0.8969], ["O", 0.1099, 0.6103, 0.7608]]}, "run_times": ["r²SCAN and HSE06 on the channel's crystal in our DFT code (4 atoms): 11 s on 16 vCPUs (Intel Xeon).", "melt, quench and vibrations of the glass with PET-MAD, 6 runs (98 atoms): 2,125 to 4,148 s each on 4 vCPUs (AMD EPYC).", "r²SCAN relaxation of the glass in our DFT code, 6 runs (98 atoms): 139 to 574 s each on 16 vCPUs (Intel Xeon).", "levels of the glass in our DFT code, once with HSE06 and twice with dielectric-dependent PBE0, 6 runs (98 atoms): 274 to 1,052 s each on 16 vCPUs (Intel Xeon).", "melt and quench of the insulator on the channel with PET-MAD, 10 runs (289 atoms): 1,428 to 4,522 s each on 16 vCPUs (AMD EPYC).", "r²SCAN relaxation of the stack in our DFT code, 10 runs (379 atoms): 509 to 1,255 s each on 16 vCPUs (Intel Xeon)."]}